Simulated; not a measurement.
{"formula": "SrCa3Al8", "space_group": "R3m", "property": "surface energy and work function", "of": {"face": "(0 1 -1 2)", "terminations": ["SrCa, with 2 Al at 0.58 Å beneath it as cut", "6 Al, with 2 Ca at 1.75 Å beneath it as cut"]}, "method": {"name": "r²SCAN on a slab", "program": "dft", "known_error": "In our r²SCAN tests, work functions were 0.2 eV too low on average and up to 0.7 (37 faces of 16 crystals), and five elements' mean surface energies within 21% of measurement; compounds' are untested."}, "notes": ["The surface stress is rough: in our test on one face of a metal, it went from 0.8 to 1.9 N/m with the mesh and the thickness.", "The cut breaks 21.4 Ca–Al (3.31 to 3.35 Å), 10.7 Al–Al (2.82 to 2.88 Å), 10.7 Sr–Al (3.34 to 3.37 Å), 1.8 Ca–Ca (3.48 Å) and 1.8 Sr–Ca (3.50 Å) bonds per nm², for the two new faces together.", "The slab's two sides differ, so its energy and stress are their means, and any pair of numbers is in the order of the terminations.", "The slab is bare and stoichiometric. A learned potential (PET-OMat) chose its cut and starting positions, from which r²SCAN relaxed it, with its middle held. A reconstruction may have been missed, and no other thickness was tried."], "values": {"mean_surface_energy_J_per_m2": 0.99, "work_function_eV": [2.59, 4.39], "mean_tensile_surface_stress_averaged_over_directions_N_per_m": 1.3, "outer_atoms_move_out_from_slab_middle_A": [{"Sr": 0.28, "Ca": 0.0}, {"Al": -0.04}]}, "structure": {"cell": {"a": 5.697, "c": 27.899}, "sites": [["Sr", "3a", 0, 0, 0], ["Ca", "3a", 0, 0, 0.1255], ["Ca", "3a", 0, 0, 0.5001], ["Ca", "3a", 0, 0, 0.6243], ["Al", "3a", 0, 0, 0.3124], ["Al", "3a", 0, 0, 0.8125], ["Al", "9b", 0.1663, 0.8337, 0.3971], ["Al", "9b", 0.1672, 0.8328, 0.8946]], "relaxed_in": "r²SCAN", "starting_structure": "a calculated one from the Alexandria database", "slab": {"atoms": 36, "thickness_A": 14.0, "surface_cell": {"a": 5.7, "b": 9.86, "gamma": 90.0}}}, "ground_state": {"method": "r²SCAN", "program": "dft", "energy_above_hull_meV_per_atom": 11, "magnetic_order": "none"}, "notes_on_the_results": {"notes": ["Another cut of this face gives 0.94 J/m², as the mean of its two sides."]}, "run_times": {"this_property": ["The learned potential PET-OMat, first guess at the structure, which DFT may not use (12 atoms): 10 s on 4 vCPUs (AMD EPYC).", "The learned potential PET-OMat, screening and relaxations of candidate slabs, 3 runs (at most 112 atoms): from 88 s (1 face) to 4.8 min (12 faces) on 16 vCPUs (AMD EPYC), summing to 8.1 min.", "r²SCAN relaxation in a fixed cell, 6 runs (cell with vacuum): from 21 s (24 atoms, 49 k-points, 4 steps) to 1.7 min (36 atoms, 28 k-points, 4 steps) on 16 vCPUs (Intel Xeon), summing to 6.7 min.", "r²SCAN single point, 10 runs: from 18 s (24 atoms, 100 k-points, cell with vacuum) to 2.5 min (48 atoms, 60 k-points, cell with vacuum) on 16 vCPUs (Intel Xeon), summing to 14 min.", "Together these used 7.6 vCPU-hours.", "These runs were for 6 cuts of its faces together."]}}